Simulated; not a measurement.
{"formula": "Ba2NiPaO6", "space_group": "Fm-3m", "property": "electric field gradients and quadrupole couplings", "method": {"name": "r²SCAN+U (U = 2.4 eV on Ni)", "program": "dft", "known_error": "In our tests on 74 crystals, none a known magnet or with a U, 83 quadrupole couplings lay typically 10% from the measured ones, but small ones can be far off, and in four salts with nearly degenerate d orbitals Fe's Mössbauer splittings were mostly 1.6 to 3 times too large."}, "notes": ["The gradients are for atoms at rest. Vzz is the tensor's principal value of largest size. A coupling is the size of eQVzz/h, for the isotope's tabulated quadrupole moment Q (Stone, IAEA, INDC(NDS)-0833, 2021).", "Spin–orbit coupling is left out, which can move the gradients at and beside Pa. In our tests it moved some heavy elements' by next to nothing, and Bi's in Bi₂Se₃ by over half.", "The gradients are those of the magnetic state, whose order, uneven filling of the orbitals or slight distortion can give a site a gradient or an asymmetry that the structure's symmetry forbids. Where it makes a site's atoms differ, the largest is given. An NQR line leaves out the hyperfine field of that order, which would split it.", "The remaining notes are on the crystal's structure and ground state.", "Few compounds of Pa have been made, so a missing competing phase is likelier than usual.", "r²SCAN+U can choose the wrong magnetic order, or give one to a crystal that really has none."], "caution": "The crystal's structure or ground state is in some doubt; see the notes after the results.", "structure": {"cell": {"a": 8.342}, "sites": [["Ba", "8c", 0.25, 0.25, 0.25], ["Ni", "4a", 0, 0, 0], ["Pa", "4b", 0.5, 0.5, 0.5], ["O", "24e", 0.2429, 0, 0]], "relaxed_in": "r²SCAN+U (U = 2.4 eV on Ni)", "starting_structure": "a calculated one from the Alexandria database"}, "values": {"sites": {"Ba": {"Vzz_1e21_V_per_m2": 0.0}, "Ni": {"Vzz_1e21_V_per_m2": 0.0}, "Pa": {"Vzz_1e21_V_per_m2": 0.0}, "O": {"Vzz_1e21_V_per_m2": 4.98, "asymmetry": 0.0, "Vzz_axis": "along ⟨100⟩ (along its bonds to Ni and Pa)", "isotope": "17O", "quadrupole_coupling_size_MHz": 3.08, "highest_NQR_line_MHz": 0.924}}}, "ground_state": {"method": "r²SCAN+U", "program": "dft", "energy_above_hull_meV_per_atom": 20, "magnetic_order": "ferromagnetic"}, "notes_on_the_results": {"notes": ["Among the atoms of O, Vzz lies along 3 different directions.", "By Löwdin's projections, O's p orbital along the axis of Vzz holds 1.54 electrons, and the two across it 1.67 each on average. These counts move charge from anions to cations, so they compare only between sites with like neighbours, and to about 0.03 electron. In our tests an imbalance of under 0.2 electron followed the gradient poorly.", "The remaining notes are on the crystal's structure and ground state.", "The electrons with a U may settle in several states, and this is the lowest that a search found in this cell.", "The crystal comes out as a metal with its U, which suits insulators: a U favours moments, and an order of charges or orbitals that would open a gap can be missed."]}, "run_times": {"this_property": ["r²SCAN+U single point with electric field gradients, 2 runs (10 atoms, spin-polarised): 24 s (14×14×14 k-mesh) and 25 s (11×11×11 k-mesh) on 16 vCPUs (Intel Xeon).", "r²SCAN+U single point (10 atoms, 864 k-points, spin-polarised): 73 s on 4 vCPUs (Intel Xeon).", "Together these used 18 vCPU-minutes."]}}